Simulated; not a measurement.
{"step": "AlH(CH3)2* → AlH(CH3)* + CH3*", "face": "Ni₂Al₃(10-11)", "about": "Part of a network of reactions for the thermal atomic layer deposition of Ni2Al3 on itself. The slab was cut from the crystal at rev-vdW-DF2's lattice (a = 4.023, c = 4.895 Å), and is 8.5 Å thick, with its lowest 56% of atoms held and Al outermost. In rev-vdW-DF2 it had the lowest surface energy of 27 endings of 9 low-index faces that aren't polar, each in its smallest cell, at chemical potentials midway between those of the film's equilibria with its two neighbouring solids. In rev-vdW-DF2's tests of this slab with Cl, CO and an adatom, a finer k-mesh than the energies' moved an energy of adsorption by up to 0.01 eV (0.9%), a wider cell (where the site was the same) by 0.01 eV (0.9%), and more held layers by 0.04 eV (2.9%), where the percentages are of those energies' mean size.", "method": "Plane-wave PAW DFT in our DFT code. rev-vdW-DF2 made the structures and vibrations, from starts that learned potentials proposed, and r²SCAN+rVV10, optB88-vdW and RPBE are single points on those structures. optB88-vdW is close kin to rev-vdW-DF2, so their agreement shows little, and RPBE has no dispersion, so it binds large fragments too weakly. A star marks what is adsorbed. Each fragment is alone in its cell on a clean face, where a film that grows is crowded and rough. Energies are electronic, with no zero-point energy unless they say so. The slab is Al60Ni30, with its lowest 50 atoms held, in a cell of 1.21 nm² by 27.5 Å, with a dipole correction. Its k-mesh is 2×2 shifted for structures and 3×3 for energies, which are extrapolated from a Gaussian smearing of 0.2 eV. Each energy had a search for lower electronic states. rev-vdW-DF2's also tested for a magnet, and the other methods have spin only where it found one. Wavenumbers are with the slab held still, so by the reduced mass the stretch of a bond to one of its atoms is too low, by up to about half where that atom is much the lighter. Reactants and products are each at their lowest found, and apart, from runs that aren't among those timed here. For a metal complex that any cycle doses, a whole silane, H2, O2, O3 and N2O, that is only among the forms in which it lands from the gas. Free molecules and solids were relaxed in rev-vdW-DF2 too, in cells and meshes of their own, and each method has one cutoff for them and the slab. Atoms count as bonded within 1.22 times the sum of their covalent radii plus 0.1 Å, and hollows of different stacking aren't told apart.", "search": "The learned potential PET-MAD began 18 scans and 40 guesses with the bonds half made, and refined the lowest, which it also tried at 24 other places. Another learned potential climbed from 32 copies of the lowest tops. DFT tried 2 of the lowest paths, and a lower one may exist. Moves between sites and conformers are taken to be faster than the step. One calculator jumped between all these structures, which is the likely cause of any warning on its trajectory's energy.", "known_errors": ["Against 15 barriers of small molecules on Ru, Rh, Ir and NiAl, derived from measurements (three are those of functionals that match molecular beams, one of them RPBE), the mean absolute error was 0.41 eV (46% of the mean size) in rev-vdW-DF2, 0.50 (55%) in r²SCAN+rVV10, 0.35 (39%) in optB88-vdW and 0.16 (18%) in RPBE. On average rev-vdW-DF2 put the 7 from the gas 0.56 eV (77%) too low, the 5 splittings on the surface 0.29 eV (31%) too low and the 3 recombinations 0.28 eV (22%) too high. In rev-vdW-DF2, 29 differences between them of over 0.2 eV (0.87 on average) were 58% off, and 86% had the right sign. So rev-vdW-DF2 missed our pass mark (0.2 eV and 25%, with differences under 50% off and 85% right in sign). RPBE met it. Trends between faces are barely tested. No measured case had a halogen, a precursor or a large ligand, or was on Mo or a silicide.", "In all 26 whole reactions that were checked against tabulated enthalpies (of metal halides, carbonyls and RuO₄), all four methods put the way from the gaseous precursor to the film too far uphill, by a mean 1.6 to 1.9 eV a molecule (47% to 57% of the mean size). Their spread doesn't show this error, and how it's shared among the steps is unknown.", "A random 162 steps were searched again on PET-MAD alone, about three times as hard and from another seed. In rev-vdW-DF2 its top was over 0.1 eV lower (about 14% of a typical barrier) in 24, and that much higher in 11. Only 10 of the lower ones were converged saddles that lead to the products, and those were at most 0.5 eV lower.", "As a test of the program alone, VASP made r²SCAN+rVV10 single points on the same structures for 1099 steps of smaller fragments without spin. Its barriers differed from our DFT code's by a mean 0.004 eV (0.6% of their mean size), and by at most 0.03."], "outcome": "The top is a saddle that was converged on DFT's forces, with a negative curvature along its mode. DFT relaxations from its two sides gave the structures before and after it. Those could stop at 0.05 eV/Å, so either may be a shelf and no true minimum.", "top_above_the_reactants_eV": {"rev-vdW-DF2": 0.18, "r²SCAN+rVV10": 0.09, "optB88-vdW": 0.27, "RPBE": 0.31, "range": "0.22 eV, 104% of their mean size (0.18 eV without RPBE)"}, "top_above_the_free_molecule_eV": {"rev-vdW-DF2": -1.64, "r²SCAN+rVV10": -1.86, "optB88-vdW": -1.63, "RPBE": -1.02, "range": "0.84 eV, 55% of their mean size (0.23 eV without RPBE)", "signs": "agree"}, "reaction_energy_eV": {"rev-vdW-DF2": -0.46, "r²SCAN+rVV10": -0.53, "optB88-vdW": -0.41, "RPBE": -0.5, "range": "0.12 eV, 25% of their mean size (0.12 eV without RPBE)", "signs": "agree"}, "rates": {"about": "By transition-state theory, at kT/h over the highest in free energy of the top and the two sides, with no tunnelling, diffusion or count of equivalent paths. Where two fragments meet, a constant is per site, and is to be multiplied by both coverages. The adsorbate's atoms vibrate harmonically on a rigid slab, with imaginary modes and those under 50 cm⁻¹ raised to that, which understates the entropy of what is loosely bound.", "°C": [200, 300, 400], "forward": {"rev-vdW-DF2_zero_point_change_to_the_top_eV": -0.01, "rev-vdW-DF2_prefactor_over_the_top_at_300_°C_per_s": "7.9e+11", "log10_rate_constant_per_s": {"rev-vdW-DF2": [10.0, 10.4, 10.6], "r²SCAN+rVV10": [11.1, 11.2, 11.3], "optB88-vdW": [9.1, 9.6, 10.0], "RPBE": [8.7, 9.2, 9.6], "range": [2.4, 2.0, 1.7], "range_without_RPBE": [2.0, 1.6, 1.3]}}, "backward": {"rev-vdW-DF2_zero_point_change_to_the_top_eV": 0.01, "rev-vdW-DF2_prefactor_over_the_top_at_300_°C_per_s": "4.4e+11", "log10_rate_constant_per_s": {"rev-vdW-DF2": [4.7, 5.9, 6.8], "r²SCAN+rVV10": [5.1, 6.2, 7.0], "optB88-vdW": [4.4, 5.6, 6.5], "RPBE": [3.0, 4.5, 5.5], "range": [2.1, 1.7, 1.5], "range_without_RPBE": [0.7, 0.6, 0.5]}}, "from_the_gas": {"about": "Of an ideal gas that is trapped at every collision, and then either leaves or takes this step, on 15 sites a nm².", "collisions_per_site_and_s_at_10_Pa": [11000.0, 9600.0, 8900.0], "log10_chance_per_collision": {"rev-vdW-DF2": [0.0, 0.0, 0.0], "r²SCAN+rVV10": [0.0, 0.0, 0.0], "optB88-vdW": [0.0, 0.0, 0.0], "RPBE": [0.0, 0.0, 0.0], "range": [0.0, 0.0, 0.0], "range_without_RPBE": [0.0, 0.0, 0.0]}}}, "in_rev-vdW-DF2": {"apart": {"AlH(CH3)2*": "Al to 2 Al; H to 1 Al", "AlH(CH3)*": "Al to 4 Al; H to 1 Al", "CH3*": "C to 1 Al"}, "along_the_path": {"before": {"eV_against_the_top_on_the_structures_mesh": -0.03, "parting_Al1–C2_Å": 2.13, "bonded": "Al to 4 Al; C to 1 Al; H to 1 Al"}, "top": {"eV_against_the_top_on_the_structures_mesh": 0.0, "parting_Al1–C2_Å": 2.4, "bonded": "Al to 4 Al; C to 1 Al; H to 1 Al"}, "after": {"eV_against_the_top_on_the_structures_mesh": -0.15, "parting_Al1–C2_Å": 3.23, "bonded": "Al to 4 Al; C to 1 Al; H to 1 Al"}}, "at_the_top": {"bonds_to_the_slab_Å": {"Al1–Al(s)": [2.69, 2.76, 2.76, 2.79], "C2–Al(s)": [2.11], "H10–Al(s)": [1.76]}, "own_bonds_Å": {"Al1–C2": 2.4, "Al1–C6": 1.97, "Al1–H10": 1.75}, "bader_charge_e": -0.95, "bader_charges_e": {"Al1": 1.43, "C2": -0.85, "C6": -0.7}, "work_function_eV": {"clean": 3.87, "with_it": 3.9}, "largest_move_of_a_slab_atom_Å": 0.42, "wavenumbers_cm-1": "87i 63 69 109 128 159 165 173 227 381 495 611 614 639 646 656 1150 1166 1174 1307 1384 1390 1396 1406 2887 2934 2946 2997 3009 3019", "structure_Å": "Al1 0.00 0.00 2.00; C2 1.24 2.03 2.34; H3 1.98 1.45 2.91; H4 0.35 2.21 2.97; H5 1.68 3.04 2.21; C6 0.14 -0.63 3.86; H7 0.07 0.19 4.59; H8 1.11 -1.14 4.01; H9 -0.65 -1.36 4.07; H10 -1.45 0.95 1.78; Al(s) 1.67 -0.91 -0.05; Al(s) -1.61 1.06 0.03; Al(s) 1.14 1.79 0.24; Al(s) -0.93 -1.68 0.11"}}, "run_times": ["a search for a fragment's poses with the learned potential PET-MAD (100 atoms): 1,466 s on 16 vCPUs (Intel Xeon).", "a search for a step's saddles with the learned potential PET-MAD (100 atoms): 818 s on 16 vCPUs (AMD EPYC).", "rev-vdW-DF2 search for a saddle and its ends in our DFT code, with the learned potential PET-MAD choosing the steps (100 atoms): 874 s on 16 vCPUs (AMD EPYC).", "rev-vdW-DF2 relaxation of a slab in our DFT code (90 atoms): 31 s on 16 vCPUs (AMD EPYC).", "rev-vdW-DF2 single point on a slab in our DFT code, with a search for lower electronic states, 3 runs (90 to 100 atoms): 22 to 949 s each on 16 vCPUs (AMD EPYC, Intel Xeon).", "r²SCAN+rVV10 single point on a slab in our DFT code, with a search for lower electronic states, 2 runs (90 to 100 atoms): 209 to 470 s each on 16 vCPUs (Intel Xeon).", "optB88-vdW single point on a slab in our DFT code, with a search for lower electronic states, 2 runs (90 to 100 atoms): 45 to 123 s each on 16 vCPUs (AMD EPYC, Intel Xeon).", "RPBE single point on a slab in our DFT code, with a search for lower electronic states, 2 runs (90 to 100 atoms): 40 to 205 s each on 16 vCPUs (AMD EPYC, Intel Xeon).", "searches for saddles and their ends with a learned potential, and not DFT (100 atoms): 22 s on one shared H100.", "rev-vdW-DF2 force constants of an adsorbate by finite differences in our DFT code, 2 runs (100 atoms): 463 to 474 s each on 16 vCPUs (AMD EPYC)."]}